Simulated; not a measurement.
{"formula": "AgInS2", "space_group": "Pna2_1", "property": "point defect", "of": {"defect": "S vacancy", "site": ["S", "4a", 0.0892, 0.1285, 0.3786]}, "method": {"name": "r²SCAN supercell at one k-point, searched from several starting structures in PBEsol, corrected for its size, and set against HSE06's band edges", "program": "VASP 6.6.1, with our DFT code for the band edges and the permittivity, and pydefect 0.10.1 for the correction", "known_error": "Seven anion vacancies' levels were 0.6 eV from measured ones on average; formation energies were 0.5 eV off for Schottky and Frenkel pairs, nearly all in halides, and a like calculation of neutral oxygen vacancies was 0.8 eV off."}, "notes": ["Only the nearest neighbours are listed, so longer bonds may be left out.", "The remaining notes are on the crystal's structure and ground state.", "r²SCAN puts Cu's and Ag's filled d levels too high, so such a compound's gap is typically 0.6 to 1.1 eV too narrow, and can close."], "caution": "Some of these results are doubtful; see the notes after them.", "values": {"host_band_gap_eV": 1.6, "stable_charges": [2, 0], "transition_levels": [{"charges": "+2/0", "above_valence_band_eV": 0.54, "below_conduction_band_eV": 1.07}], "formation_energy_with_fermi_level_at_valence_band_top_eV": {"+2": 0.28, "+1": 1.74, "0": 1.35, "-1": 3.23, "-2": 5.33}, "formation_energy_with_fermi_level_in_mid_gap_eV": 1.35, "growth_for_these_energies": {"favours_the_defect": "most", "chemical_potentials_from_elements_at_0_K_eV": {"S": -0.68}, "in_equilibrium_with": ["elemental Ag", "solid AgIn₅S₈ from the Materials Project"]}, "opposite_growth": {"chemical_potentials_from_elements_at_0_K_eV": {"S": 0.0}, "in_equilibrium_with": ["elemental S"], "adds_to_formation_energy_eV": 0.68}}, "structure": {"cell": {"a": 7.049, "b": 8.297, "c": 6.744}, "sites": [["Ag", "4a", 0.0883, 0.124, 0], ["In", "4a", 0.0771, 0.6258, -0.0046], ["S", "4a", 0.0719, 0.6217, 0.3637], ["S", "4a", 0.0892, 0.1285, 0.3786]], "relaxed_in": "r²SCAN", "starting_structure": "a measured one from the Crystallography Open Database"}, "ground_state": {"method": "r²SCAN", "program": "our DFT code", "energy_above_hull_meV_per_atom": 0, "magnetic_order": "none"}, "notes_on_the_results": {"notes": ["Charges from +2 to −2 were calculated, in a supercell of 48 atoms whose images lie 9.8 Å apart. There, at one mean-value k-point, away from Γ, VASP relaxed 14 defect structures with PBEsol, and then, with r²SCAN, the best at each charge that the defect held. A relaxation stops, often at its first step in the second functional, once it is predicted to gain under 4 meV more in the first or 8 meV in the second, and that gain is counted. One that runs out of steps may have up to 50 meV left. The size correction (after Kumagai and Oba) uses a static permittivity of 9.1 to 9.7 by axis. Of two sites it is on the one that is lowest at a charge of +2, by 0.24 eV in PBEsol. Its other charges were started only there, and on another site its levels may differ.", "Aligned by the mean electrostatic potential, HSE06's valence-band top lies 0.47 eV below r²SCAN's, and its conduction-band bottom 0.18 eV above r²SCAN's, whose gap is 0.96 eV with the supercell's settings. Unless it is said below, a deep level stays put while those edges move, so its depth changes by that edge's shift.", "The level (+2/0) takes more than one electron at once (negative U), and there the charge +1 lies 0.93 eV higher. No negative state was found to be stable in the gap (though the crossing (0/−1) lies only 0.27 eV inside the conduction band).", "At a charge of +2, one In atom nearby moves 1.0 Å away from the site, and then has 3 S at 2.39 to 2.42 Å, while one other In atom moves 0.9 Å away from the site. At a charge of 0, its 2 nearest In (at first 2.48 Å away) move about 0.45 Å inwards, and its 2 nearest Ag (at first 2.56 Å away) move about 0.65 Å outwards.", "At a charge of −2 it or the atoms near it can rearrange, but the best such structure that was found misses being stable by 0.77 eV where it comes nearest: one Ag atom nearby moves 1.0 Å towards the site, and then has 3 S at 2.64 to 2.96 Å, 1 Ag at 2.76 Å and 2 In at 2.86 to 3.03 Å, while one other Ag atom moves 0.9 Å towards the site.", "Another form of this crystal is 1 meV per atom lower, so this one may be unstable to a distortion that this supercell can't hold."]}, "run_times": {"this_property": ["Our DFT code, r²SCAN single point (16 atoms, 36 k-points): 14 s on 4 vCPUs (AMD EPYC).", "Our DFT code, HSE06 single point (16 atoms, 54 k-points): 3.7 min on 16 vCPUs (AMD EPYC).", "Our DFT code, r²SCAN single point with band energies (16 atoms, 54 k-points, bands at 4 k-points): 22 s on 4 vCPUs (AMD EPYC).", "Our DFT code, r²SCAN DFPT Γ-point phonons, permittivity and Born charges with their ground state (16 atoms, 72 k-points, 294-point k-mesh for the density and further k-points of its own for the field's response): 3.9 min on 16 vCPUs (AMD EPYC).", "pydefect, finite-size charge corrections, 16 runs: 1 to 4 s each on 4 vCPUs, summing to 38 s.", "Its runs, timed or not, include those on the perfect crystal, and any on an element, but not those behind its hull of competing phases."]}}